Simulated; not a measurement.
{"formula": "KBa2CoO4", "space_group": "I4/mmm", "property": "electric field gradients and quadrupole couplings", "method": {"name": "r²SCAN+U (U = 2.3 eV on Co)", "program": "dft", "known_error": "In our tests on 74 crystals, none a known magnet or with a U, 83 quadrupole couplings lay typically 10% from the measured ones, but small ones can be far off, and in four salts with nearly degenerate d orbitals Fe's Mössbauer splittings were mostly 1.6 to 3 times too large."}, "notes": ["The gradients are for atoms at rest. Vzz is the tensor's principal value of largest size. A coupling is the size of eQVzz/h, for the isotope's tabulated quadrupole moment Q (Stone, IAEA, INDC(NDS)-0833, 2021).", "The gradients are those of the magnetic state, whose order, uneven filling of the orbitals or slight distortion can give a site a gradient or an asymmetry that the structure's symmetry forbids. Where it makes a site's atoms differ, the largest is given. An NQR line leaves out the hyperfine field of that order, which would split it.", "The remaining notes are on the crystal's structure and ground state.", "In our tests on oxides, the gap in r²SCAN with a U missed measured ones by 0.5 eV on average, and was about as often too wide as too narrow.", "r²SCAN+U can choose the wrong magnetic order, or give one to a crystal that really has none."], "caution": "The crystal's structure or ground state is in some doubt; see the notes after the results.", "structure": {"cell": {"a": 6.191, "c": 7.089}, "sites": [["K", "2a", 0, 0, 0], ["Ba", "4d", 0, 0.5, 0.25], ["Co", "2b", 0, 0, 0.5], ["O", "8h", 0.2891, 0.2891, 0]], "relaxed_in": "r²SCAN+U (U = 2.3 eV on Co)", "starting_structure": "a calculated one from the Alexandria database"}, "values": {"sites": {"K": {"Vzz_1e21_V_per_m2": 7.6, "asymmetry": 0.0, "isotope": "39K", "quadrupole_coupling_size_MHz": 11.1, "highest_NQR_line_MHz": 5.54}, "Ba": {"Vzz_1e21_V_per_m2": -4.07, "asymmetry": 0.0, "isotope": "137Ba", "quadrupole_coupling_size_MHz": 23.2, "highest_NQR_line_MHz": 11.6}, "Co": {"Vzz_1e21_V_per_m2": 18.5, "asymmetry": 0.0, "Vzz_axis": "along c", "isotope": "59Co", "quadrupole_coupling_size_MHz": 187, "highest_NQR_line_MHz": 40.2}, "O": {"Vzz_1e21_V_per_m2": -7.49, "asymmetry": 0.65, "isotope": "17O", "quadrupole_coupling_size_MHz": 4.63, "highest_NQR_line_MHz": 1.3}}}, "ground_state": {"method": "r²SCAN+U", "program": "dft", "energy_above_hull_meV_per_atom": 29, "magnetic_order": "antiferromagnetic", "kind_of_order_is_decided_in_this_method": false}, "notes_on_the_results": {"notes": ["By Löwdin's projections, Co's d orbitals hold 7.14 electrons, and dxy + dx²−y² − (dxz + dyz)/2 − dz² is −0.07, with z along the axis of Vzz. These counts move charge from anions to cations, so they compare only between sites with like neighbours, and to about 0.03 electron. A positive imbalance makes Vzz more positive, but uneven p orbitals, which aren't counted, often outweigh it.", "The remaining notes are on the crystal's structure and ground state.", "The crystal's relaxation moved far from the starting structure.", "The crystal's relaxation began in space group I-42m with 8 atoms in the primitive cell, and ended within 0.03 Å of the higher symmetry of space group I4/mmm.", "The magnetic order is undecided, since the lowest states are too close to rank with confidence.", "The gap depends on the order: in r²SCAN+U and on the same k-points, another state, with a net moment of 2.0 μB per formula unit, has a gap that is 0.30 eV narrower.", "The electrons with a U may settle in several states, and this is the lowest that a search found in this cell."]}, "run_times": {"this_property": ["r²SCAN+U single point with electric field gradients (16 atoms, 180 k-points, spin-polarised): 61 s on 16 vCPUs (Intel Xeon).", "r²SCAN+U single point (16 atoms, 180 k-points, spin-polarised): 49 s on 16 vCPUs (Intel Xeon).", "Together these used 29 vCPU-minutes."]}}